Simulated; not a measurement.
{"material": "P-6m2 WN(0001) on Pnnm Pd₂B(101)", "family": "joints between two conductors", "design": {"substrate": "Pd2B", "film": "WN", "fit": 1}, "method": "One abrupt interface between two stoichiometric slabs in vacuum, at 0 K, with the film strained to the substrate. Indices are on the axes of each space group's standard setting. Each crystal was relaxed beforehand in r²SCAN+rVV10 in VASP. The learned potential PET-MAD ranked its faces and endings, and with D3 chose the arrangement, and but for magnetic metals and some other magnets set the film's thinning and inner displacements and each slab's far face, which DFT holds as they are. r²SCAN+rVV10 in our DFT code (PAW, 480 eV, dipole correction) relaxed up to 6 Å on each side of the interface, and the same atoms of each slab alone, for up to three pairs of endings. The values are those of the pair with the highest work of separation less the cost of its two cuts, which is the potential's less what the bare slabs gain in DFT.", "check_against_measurements": {"summary": "The works were compared with published values for 30 pairs. The 6 pairs of solid elements, whose values rest on estimated surface energies, were 0.27 J/m² off (root mean square), but the 24 of a metal on a carbide, nitride or boride, mostly measured as liquid drops and then raised by 28% (the median by which the solid metals' calculated surface energies exceed their liquids' measured surface tensions), were 1.3 J/m² too high on average, and their differences hardly beat predicting none (1.15 against 1.26 J/m²). The work functions of 41 faces, nearly all of elements, were 0.31 eV off, and 0.11 eV too low on average. Works between other compounds, and the distance, are unchecked. About a fifth of the library was added after this comparison: most of its magnets, ordered alloys and semimetals, every crystal of over 24 atoms, and those with Pr, Nd or a noble gas.", "properties": {"work of separation": {"bar": "missed, with an error in a change of 1.18 J/m², against a bar of 0.45 and 1.44 for predicting no change", "least_change_taken_as_resolved": "1.45 J/m²"}, "contact potential": {"bar": "missed, with an error in a change of 0.41 eV, against a bar of 0.30 and 0.82 for predicting no change", "least_change_taken_as_resolved": "0.45 eV"}}}, "warnings": ["Nothing tests how far the two crystals would react in time, or whether this interface could be grown. Other faces, endings or oxygen contents can give very different values."], "substrate": {"formula": "Pd2B", "space_group": "Pnnm", "lattice_lengths_A": [4.702, 5.133, 3.137], "face": "(101)", "cells_in_the_ending": 1, "outer_planes_before_relaxing": "Pd₂, B₂ at 0.7 Å, Pd₂ at 1.3 Å, Pd₂ at 2.6 Å", "on_the_relaxed_bare_face": "each element's outermost atom lies at a depth of 0.0 Å for Pd and 0.4 Å for B", "bare_work_function_eV": 5.19}, "film": {"formula": "WN", "space_group": "P-6m2", "lattice_lengths_A": [2.845, 2.845, 2.888], "face": "(0001)", "cells_in_the_ending": 1, "outer_planes_before_relaxing": "W, N at 1.4 Å, W at 2.9 Å", "on_the_relaxed_bare_face": "each element's outermost atom lies at a depth of 0.0 Å for W and 1.4 Å for N", "note": "The lattice lengths are the unstrained crystal's, and the bare levels the strained film's.", "bare_work_function_eV": 5.23}, "fit": "4 cells of WN(0001) on 1 of Pd₂B(101), with [10-10] along [010], in 29.0 Å² and 62 atoms; the film is strained by +4.2% and −0.7% in the plane and −1.2% along its normal", "values": {"work_of_separation_J_per_m2": 5.24, "shortest_distance_across_A": 2.25, "contact_potential_eV": 0.04}, "standard_errors": {}, "definitions": {"work_of_separation_J_per_m2": "The energy to part the interface into two relaxed slabs, with the film still strained.", "shortest_distance_across_A": "The shortest distance between an atom of the substrate and one of the film.", "contact_potential_eV": "The film's work function less the substrate's, on the bare faces that join."}, "search": ["the learned potential PET-MAD, with D3's dispersion, relaxed 32 placings of 2 pairs of endings, and has a work of separation of 4.78 J/m² for this one", "Pd₂B ends, before relaxing and in one cell of its face, in Pd₂, B₂ at 0.7 Å, Pd₂ at 1.3 Å, Pd₂ at 2.6 Å", "WN ends, before relaxing and in one cell of its face, in W, N at 1.4 Å, W at 2.9 Å"], "other_endings": [], "bonding": "shortest distance across 2.25 Å (W–B, the film's atom first); contacts within 1.17 times their covalent radii and 0.7 Å of both atoms' shortest: W–B 20.7 per nm² at 2.25–2.50 Å, W–Pd 27.6 per nm² at 2.59–2.94 Å", "structure": {"cell_A": [[5.133, 0.0, 0.0], [0.0, 5.652, 0.0], [0.0, 0.0, 35.84]], "symbols": "Pd Pd B B Pd Pd Pd Pd B B Pd Pd Pd Pd B B Pd Pd Pd Pd B B Pd Pd Pd Pd B B Pd Pd N W N W N W N W N W N W N W N W N W N W N W N W N W N W N W N W", "substrate_atoms": 30, "positions_from_the_learned_potential_A": [[1.82, 0.34, 6.54], [0.75, 3.16, 6.54], [5.13, 1.28, 6.91], [2.57, 4.11, 6.91], [3.39, 2.33, 7.59], [4.31, 5.15, 7.59], [1.82, 4.25, 8.94], [0.75, 1.42, 8.94], [0.01, 5.21, 9.54], [2.56, 2.39, 9.54], [3.36, 0.57, 10.21], [4.34, 3.39, 10.22], [1.77, 2.49, 11.5], [0.8, 5.32, 11.5], [0.0, 3.48, 12.16], [2.57, 0.66, 12.16], [3.36, 4.47, 12.82], [4.33, 1.65, 12.82], [1.74, 0.76, 14.08], [0.8, 3.6, 14.1], [5.11, 1.82, 14.83], [2.59, 4.63, 14.79], [3.27, 2.72, 15.26], [4.4, 5.58, 15.26], [1.77, 4.65, 16.74], [0.9, 1.79, 16.75], [0.36, 0.07, 18.01], [2.35, 2.95, 17.92], [3.45, 1.16, 17.53], [4.35, 3.97, 17.44], [0.31, 2.7, 29.3], [3.78, 2.69, 28.2], [0.44, 2.69, 26.64], [3.89, 2.69, 25.31], [0.45, 2.69, 23.91], [3.88, 2.68, 22.48], [0.46, 2.68, 21.09], [3.89, 2.71, 19.73], [0.31, 5.52, 29.3], [3.78, 5.52, 28.2], [0.44, 5.52, 26.64], [3.89, 5.52, 25.31], [0.45, 5.52, 23.91], [3.88, 5.51, 22.48], [0.43, 5.54, 21.1], [3.92, 5.46, 19.71], [2.88, 4.11, 29.3], [1.22, 4.11, 28.2], [3.01, 4.1, 26.64], [1.33, 4.1, 25.31], [3.02, 4.1, 23.91], [1.29, 4.11, 22.44], [2.97, 4.08, 21.11], [1.27, 4.06, 19.54], [2.88, 1.28, 29.3], [1.22, 1.28, 28.2], [3.01, 1.28, 26.64], [1.33, 1.28, 25.31], [3.02, 1.28, 23.92], [1.3, 1.28, 22.46], [2.99, 1.25, 21.11], [1.36, 1.3, 19.58]], "relaxed_positions_A": [[1.82, 0.34, 6.54], [0.75, 3.16, 6.54], [5.13, 1.28, 6.91], [2.57, 4.11, 6.91], [3.39, 2.33, 7.59], [4.31, 5.15, 7.59], [1.82, 4.25, 8.94], [0.75, 1.42, 8.94], [0.01, 5.21, 9.54], [2.56, 2.39, 9.54], [3.36, 0.57, 10.21], [4.34, 3.39, 10.22], [1.77, 2.49, 11.5], [0.8, 5.32, 11.5], [0.0, 3.48, 12.16], [2.57, 0.66, 12.16], [3.36, 4.47, 12.82], [4.33, 1.65, 12.82], [1.75, 0.75, 14.1], [0.8, 3.58, 14.11], [5.12, 1.8, 14.82], [2.58, 4.62, 14.8], [3.3, 2.72, 15.27], [4.39, 5.56, 15.26], [1.75, 4.61, 16.75], [0.87, 1.75, 16.76], [0.35, 0.04, 18.05], [2.33, 2.92, 17.96], [3.42, 1.11, 17.56], [4.35, 3.92, 17.49], [0.3, 2.69, 29.32], [3.77, 2.69, 28.22], [0.42, 2.69, 26.67], [3.88, 2.69, 25.33], [0.42, 2.69, 23.91], [3.86, 2.67, 22.51], [0.43, 2.7, 21.11], [3.88, 2.69, 19.76], [0.3, 5.52, 29.32], [3.77, 5.51, 28.22], [0.42, 5.51, 26.67], [3.88, 5.51, 25.33], [0.44, 5.51, 23.92], [3.86, 5.51, 22.5], [0.44, 5.53, 21.12], [3.93, 5.48, 19.75], [2.86, 4.1, 29.32], [1.2, 4.1, 28.22], [2.99, 4.1, 26.67], [1.31, 4.1, 25.33], [3.0, 4.1, 23.92], [1.27, 4.09, 22.48], [2.95, 4.08, 21.11], [1.29, 4.09, 19.58], [2.86, 1.28, 29.32], [1.2, 1.27, 28.22], [2.99, 1.27, 26.67], [1.31, 1.27, 25.33], [2.99, 1.27, 23.94], [1.27, 1.28, 22.48], [2.96, 1.25, 21.14], [1.35, 1.32, 19.61]], "largest_force_eV_per_A": 0.026}, "run_times": ["structure search with the learned potential PET-MAD and D3 (62 atoms): 153 s on 16 vCPUs (AMD EPYC).", "r²SCAN+rVV10 relaxation of a slab in our DFT code, 3 runs (30 to 62 atoms): 54 to 142 s each on 16 vCPUs (AMD EPYC).", "r²SCAN+rVV10 single point of a slab in our DFT code, 3 runs (30 to 62 atoms): 21 to 158 s each on 16 vCPUs (AMD EPYC, Intel Xeon)."]}